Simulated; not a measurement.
{"formula": "CaAs", "space_group": "P-62m", "property": "point defect", "of": {"defect": "Se on As's site", "site": ["As", "4h", "1/3", "2/3", 0.2171]}, "method": {"name": "HSE06 supercell at one k-point, with the atoms held where r²SCAN+rVV10 left them after a search in PBEsol, and corrected for its size", "program": "VASP 6.6.1, with our DFT code for the band gap and the permittivities, and pydefect 0.10.1 for the correction", "known_error": "Twenty donors' levels were 0.13 eV from measured ones on average, but the eight deeper than 0.1 eV were 0.3 off and the worst 1.2; those tests had no host whose gap r²SCAN closes."}, "notes": ["Only the nearest neighbours are listed, so longer bonds may be left out."], "caution": "Some of these results are doubtful; see the notes after them.", "structure": {"cell": {"a": 7.831, "c": 5.884}, "sites": [["Ca", "3f", 0.3156, 0, 0], ["Ca", "3g", 0.6496, 0, 0.5], ["As", "2e", 0, 0, 0.2879], ["As", "4h", "1/3", "2/3", 0.2171]], "relaxed_in": "r²SCAN+rVV10", "starting_structure": "a measured one from the Crystallography Open Database"}, "values": {"host_band_gap_eV": 0.39, "stable_charges": null, "transition_levels": [{"charges": "0/-1", "above_valence_band_eV": null, "below_conduction_band_eV": null}]}, "ground_state": {"method": "r²SCAN+rVV10", "program": "our DFT code", "energy_above_hull_meV_per_atom": 0, "magnetic_order": "none"}, "notes_on_the_results": {"notes": ["Charges from +1 to −1 were calculated, in a supercell of 48 atoms whose images lie 9.8 Å apart. There, at one mean-value k-point, away from Γ, VASP relaxed eleven defect structures with PBEsol, and then, with r²SCAN+rVV10, the best at each charge that the defect held. A relaxation stops, often at its first step in the second functional, once it is predicted to gain under 4 meV more in the first or 8 meV in the second, and that gain is counted. One that runs out of steps may have up to 50 meV left. The size correction (after Kumagai and Oba) uses a static permittivity of 9.9 to 18.8 by axis. That permittivity may not be converged. Of two sites it is on the one that is lowest at a charge of +1, by 0.33 eV in PBEsol. Its other charges were started only there, and on another site its levels may differ.", "VASP then ran HSE06 on two of the defect's structures and on the perfect cell, with the atoms held. Those are the states that were stable in r²SCAN or might become so, and the hybrid hasn't tested any other charge. The valence-band top is the perfect cell's highest level, moved by r²SCAN's step from its k-point to the true top, and the gap of 0.4 eV is HSE06's by our DFT code.", "As the Fermi level rises through the gap, the defect's charge seems to go from 0 to −1. (0/−1) isn't settled, and came out shallow: no deeper state of its hole was found, and a hydrogen-like model with a calculated band mass of 0.51 free-electron masses binds it by roughly 0.046 eV. No positive state was found to be stable in the gap.", "Counting from the valence-band top, the study from r²SCAN+rVV10's energies, in the same gap, has (0/−1) shallow, about 0.046 eV from the valence-band top by a hydrogen-like model. Not all of that study's levels are settled.", "At a charge of −1, it has 6 Ca at 2.94 Å and 2 As at 3.04 to 3.07 Å, where As had 1 As at 2.56 Å and 6 Ca at 2.97 to 3.04 Å.", "In HSE06 some of the charge is in a band at a charge of 0, so that state is left out.", "These further numbers aren't settled. A state at a charge of 0 isn't counted, since some of the charge is in a band. If it is counted, then by HSE06's own states, at 0 and −1, (0/−1) lies 0.09 eV inside the valence band. The energy of so spread a hole depends on the cell. At its one k-point, the perfect crystal's highest filled level lies 0.29 eV below the valence-band top, and the hole gains up to 0.10 eV by exchange with itself.", "The study in r²SCAN has this doubt. By a count of its electrons it could be a donor, but no run at a positive charge gave a state that is counted. r²SCAN's valence band lies above HSE06's, and may cover a donor level. So any level near that band may be wrong, and a positive charge may be stable.", "The remaining notes are on the crystal's structure and ground state.", "Learned potentials relaxed some other structures of this formula and put them higher, and DFT didn't calculate them, so one may still be lower.", "In r²SCAN+rVV10, a gap as narrow as this crystal's is often half the real one, or less."]}, "run_times": {"this_property": ["Our DFT code, r²SCAN single point, 2 runs (12 atoms): 14 s (36 k-points) and 25 s (441 k-points) on 4 vCPUs (AMD EPYC).", "Our DFT code, r²SCAN single point with band energies (12 atoms, 96 k-points, bands at 65 k-points): 18 s on 16 vCPUs (AMD EPYC).", "Our DFT code, r²SCAN single point with band energies, 2 runs (12 atoms, 96 k-points): 14 s (bands at 6 k-points) and 22 s (bands at 12 k-points) on 4 vCPUs (AMD EPYC).", "Our DFT code, HSE06 single point with band energies (12 atoms, 80 k-points, bands at 2 k-points): 1.9 min on 16 vCPUs (Intel Xeon).", "Our DFT code, r²SCAN single point with band energies (12 atoms, 80 k-points, bands at 4 k-points): 22 s on 4 vCPUs (Intel Xeon).", "Our DFT code, r²SCAN DFPT Γ-point phonons, permittivity and Born charges with their ground state (12 atoms, 96 k-points, 1,400-point k-mesh for the density and further k-points of its own for the field's response): 6.0 min on 16 vCPUs (Intel Xeon).", "pydefect, finite-size charge corrections, 11 runs: 2 to 3 s each on 4 vCPUs (AMD EPYC), summing to 23 s.", "Its runs, timed or not, include those on the perfect crystal, and the semilocal search for the defect's structures."]}}